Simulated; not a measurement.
{"formula": "Ti2Nb5Mo4", "space_group": "C2/m", "property": "optical response and colour of a metal", "method": {"name": "r²SCAN", "program": "dft", "known_error": "In our tests on 21 metals, its reflectance near 633 nm missed the measured one by 4 percentage points in the median, but by 19 to 28 in copper, TiN and AuAl₂, and in an earlier test by 38 in VN."}, "notes": ["The spectrum is that of independent particles, without local fields or spin–orbit coupling. The free electrons' damping isn't calculated, but taken as 0.1 eV. The transitions between bands are smeared by 0.1 eV, and their lifetimes, which would smooth peaks and dips, are left out.", "A reflectance is a flat surface's at normal incidence, and the colour is that of its mirror reflection in daylight. They and ε are means over polarisations. The film is free-standing and has that mean ε, and the sunlight is AM1.5G. The sphere is far smaller than the wavelength, and a value for a range is a mean over photon energy.", "The lowest plasmon is taken as the first energy at which ε₁ rises through zero with an ε₂ under 2, or under 5 if that zero is sharp. The strongest peak of energy loss can lie far higher. Over 8 eV ε₁ often grazes zero, so the plasmon can be many eV wide, and another zero could have counted. Its energy hasn't been tested against measurement."], "values": {"unscreened_plasma_energy_of_free_electrons_eV": 5.43, "least_unscreened_plasma_energy_over_polarisations_eV": 4.73, "polarisation_of_plasmon_and_onset": "in the direction in which the crystal conducts best", "lowest_plasmon_eV": 10.96, "interband_onset_eV": null, "reflectance_percent": {"450 nm": 57, "550 nm": 59, "633 nm": 62, "650 nm": 62}, "permittivity_at_633_nm": {"ε1": -5.1, "ε2": 27}, "interband_ε2": {"0.5 eV": 132, "0.75 eV": 63, "1 eV": 39, "1.25 eV": 32, "1.5 eV": 30, "2 eV": 26, "3 eV": 19, "5 eV": 17}, "plasmonic_quality_−ε1/ε2_at_633_nm": 0.19, "colour_CIELAB": {"L*": 82, "a*": 0, "b*": 3, "C*": 3}, "sunlight_absorbed_by_an_opaque_piece_percent": 33, "daylight_through_a_10_nm_film_percent": 17, "width_of_hyperbolic_range_eV": 0.0, "absorption_of_a_small_sphere_in_water_um2_per_um3": {"400 to 700 nm": 12, "700 to 1350 nm": 3.8}, "mean_interband_ε2_from_800_to_2500_nm": 51}, "structure": {"cell": {"a": 16.294, "b": 3.229, "c": 7.347, "beta": 107.1}, "sites": [["Ti", "4i", 0.085, 0, 0.4485], ["Nb", "2a", 0, 0, 0], ["Nb", "4i", 0.1767, 0, 0.9045], ["Nb", "4i", 0.2659, 0, 0.3581], ["Mo", "4i", 0.3651, 0, 0.8182], ["Mo", "4i", 0.4525, 0, 0.2737]], "relaxed_in": "r²SCAN", "starting_structure": "a calculated one from the Alexandria database"}, "ground_state": {"method": "r²SCAN", "program": "dft", "energy_above_hull_meV_per_atom": 31, "magnetic_order": "none"}, "notes_on_the_results": {"notes": ["The free electrons' plasma energy is 5.43 eV (6.4 along b, 5.0 at 4° from c and 4.7 nearly perpendicular to the bc plane). The plasmon is given for light polarised in the direction in which the crystal conducts best. That polarisation's ε₁ first rises through zero at 3.24 eV, but with an ε₂ of 18 that is too damped to count as a plasmon. The lowest zero that is sharp, or has little loss, is the plasmon at 10.96 eV.", "Up to 8 eV, the mean ε₂ of the transitions between bands has a local peak of 22 at 4.1 eV. For light polarised in the direction in which the crystal conducts best, the ε₂ of the transitions between bands is already over 1 at 0.3 eV, the lowest energy that is looked at, so no onset is given. A clear window, in which it stays under 1 just above the plasmon, is looked for only where the plasmon lies under 5 eV.", "At 633 nm, depending on the polarisation, the reflectance runs from 60 to 64%, a contrast of 5 points by the unrounded values.", "The absorption of a small sphere of it in water has no strong, clear peak between 0.5 and 5 eV, but rises to 27 μm² per μm³ by 5 eV. The sphere's plasmon needs ε₁ near −3.5 and a small ε₂.", "From 3.14 eV to 3.45 eV, ε₁ is negative for one polarisation and positive for another, and that is the widest of several such stretches. But to count as hyperbolic it has to be larger in size than ε₂ in both, and no such range is 0.05 eV wide. Within that stretch it comes nearest at 3.35 eV, where ε is −0.77 + 18i at 47° from a and 0.80 + 18i along b."]}, "run_times": {"this_property": ["r²SCAN single point with independent-particle optics (11 atoms, 405 k-points, 187 bands, k·p interpolation between the k-points): 82 s on 16 vCPUs (AMD EPYC)."]}}